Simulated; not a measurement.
{"material": "amorphous Ta₆₄Y₃₁Ti₅ oxide", "nominal_atomic_percent": {"O": 68.4, "Ta": 20.22, "Ti": 1.58, "Y": 9.79}, "how_its_cells_were_made": "The learned potential PET-MAD-S 1.6 cooled 6 melts of about 100 atoms (starting temperature 4400 to 4500 K) at 96 to 99 K/ps, with its pressure corrected to DFT's, to 45% of their starting temperature, and then to 300 K in a few ps. VASP, in r²SCAN+rVV10 without spin, then relaxed each glass's atoms and volume at 0 K. Springs kept the hot anions from pairing. So fast a quench leaves more disorder than a real glass has, and the composition may really crystallise or unmix.", "cell": "Number 6 of 6. One cell's values scatter about the glass's.", "atoms_in_the_cell": {"O": 69, "Ta": 20, "Ti": 2, "Y": 10}, "structure": {"method": "A learned potential's quench, last relaxed in r²SCAN+rVV10 by our DFT code.", "cubic_cell_side_angstrom": 11.008, "positions_angstrom": {"O": [[4.63, 10.2, 6.43], [5.54, 7.67, 1.72], [10.72, 4.69, 3.6], [0.26, 7.5, 10.54], [2.6, 3.97, 3.23], [4.66, 7.74, 7.67], [3.75, 5.11, 1.03], [0.91, 9.45, 1.11], [0.77, 10.19, 3.88], [7.67, 7.9, 9.81], [2.6, 2.92, 10.5], [3.16, 6.77, 3.79], [2.8, 1.08, 4.1], [1.12, 0.46, 10.84], [7.06, 8.8, 6.62], [10.12, 0.43, 1.73], [3.62, 0.35, 9.2], [1.03, 3.58, 8.69], [8.29, 0.09, 7.57], [5.33, 6.68, 9.64], [0.64, 2.48, 4.74], [5.79, 4.16, 8.6], [8.14, 7.38, 4.13], [2.36, 4.49, 5.74], [10.82, 4.47, 6.78], [3.14, 7.6, 0.26], [0.51, 10.92, 6.43], [2.67, 1.89, 6.99], [0.78, 2.58, 1.29], [9.08, 2.41, 3.57], [1.4, 6.58, 7.86], [10.32, 9.83, 9.41], [10.09, 6.55, 1.69], [9.62, 2.21, 6.52], [5.63, 8.7, 4.04], [6.05, 1.85, 10.02], [5.12, 0.05, 3.65], [8.21, 0.11, 10.92], [6.31, 2.56, 3.02], [8.31, 5.2, 2.68], [10.84, 1.28, 8.68], [4.33, 2.99, 4.78], [10.36, 6.99, 5.5], [7.45, 9.85, 2.72], [5.94, 0.46, 1.37], [7.13, 0.04, 5.13], [6.22, 10.11, 8.74], [4.63, 5.8, 5.94], [5.69, 1.65, 7.22], [3.37, 4.72, 8.2], [9.77, 6.88, 8.8], [8.64, 4.15, 8.28], [3.49, 9.94, 1.99], [0.26, 7.73, 3.51], [5.4, 5.06, 3.29], [6.2, 5.0, 0.58], [1.13, 5.08, 0.97], [8.73, 4.83, 5.15], [10.12, 3.03, 10.23], [7.95, 3.03, 1.12], [1.94, 9.16, 8.88], [3.51, 1.98, 1.75], [5.29, 9.56, 0.08], [6.88, 6.39, 7.58], [2.05, 8.78, 5.92], [9.38, 9.6, 5.01], [8.77, 5.36, 10.85], [10.53, 8.84, 7.22], [9.21, 8.76, 0.79]], "Ta": [[9.27, 7.12, 10.69], [10.19, 3.14, 8.12], [9.76, 6.39, 3.72], [6.42, 0.09, 10.51], [6.35, 0.03, 6.82], [7.59, 9.18, 4.5], [4.59, 1.73, 3.26], [0.27, 8.95, 5.12], [5.33, 9.64, 2.21], [3.8, 5.14, 4.28], [2.42, 2.53, 5.26], [10.11, 10.8, 7.67], [0.48, 8.0, 8.68], [4.73, 6.62, 0.44], [6.82, 4.28, 2.21], [10.32, 10.18, 0.37], [6.45, 8.18, 8.35], [5.0, 5.68, 7.87], [9.89, 3.33, 4.9], [2.44, 3.76, 1.27]], "Ti": [[0.84, 2.18, 10.35], [1.63, 4.84, 7.45]], "Y": [[4.2, 2.42, 8.76], [7.41, 3.74, 10.06], [10.05, 4.18, 1.37], [1.27, 7.26, 1.61], [2.99, 9.9, 10.72], [4.12, 8.16, 5.49], [1.43, 0.45, 2.37], [8.01, 1.01, 2.27], [2.65, 10.63, 7.3], [8.95, 6.03, 6.92]]}}, "density": {"method": "The volume that VASP's r²SCAN+rVV10 gave after the learned potential's quench.", "known_error": "It was 4% from the measured density (root mean square) in 45 oxide glasses and dense films.", "g_per_cm3": 7.11}, "thermal_conductivity": {"method": "Calculated by the harmonic theory of Allen and Feldman, in r²SCAN+rVV10 without spin, by our plane-wave PAW DFT code. That relaxed the cell's atoms again at its volume, to 0.003 eV/Å, and found its force constants by perturbation theory, at 500 eV and Γ. They were interpolated to 4×4×4 wavevectors, with the long-ranged forces of the Born charges. A mode's diffusivity sums its couplings to the others by the heat flux, and we gave that sum's delta function a Gaussian's standard deviation of 1.1 meV, which is four spacings of the lower half of the modes. The modes have Bose–Einstein statistics, and the structure is frozen at every temperature. Anharmonicity, the long free paths of sound waves, any electrons' heat and a film's interfaces are left out.", "known_error": "It usually reads low, and it failed its check on films. For about 55 bulk oxide glasses at room temperature, it gave a median 0.8 of the measured value, and 0.65 to 1.1 for eight in ten. About a quarter of those were measured as diffusivities, which we multiplied by our own heat capacities. For 19 oxide and nitride films the median was 0.8 too, but that range was 0.5 to 1.6, and it predicted the changes between one laboratory's films no better than assuming none. In–Zn and In–Ga–Zn oxides read 0.45 to 0.75, and no oxide of Hf or Zr could be checked. Other temperatures are nearly unchecked, and the cold values can be much lower still, as Si₃N₄'s was at 100 K.", "at_300_k_w_per_m_k": 0.785, "along_x_y_and_z_at_300_k_w_per_m_k": [0.761, 0.766, 0.829], "by_temperature_w_per_m_k": {"100 K": 0.399, "150 K": 0.545, "200 K": 0.651, "250 K": 0.729, "300 K": 0.785, "400 K": 0.858, "500 K": 0.9, "600 K": 0.926}}, "dielectric_response": {"method": "Perturbation theory in r²SCAN+rVV10 by our DFT code, on a shifted 2×2×2 mesh, with the ions' part from the harmonic modes at Γ. One soft mode can dominate that part in a cell.", "known_error": "These weren't themselves checked against measurements. In 356 oxide cells both constants were a median 2% above those of a method in VASP, whose static constant erred by about 25% against measured oxides. That one was 1.6 to 1.8 times too high for five of nine films with much La or Zr, and only 0.4 to 0.6 of the four highest measured constants, those of Nb₂O₅, SrTa₂O₆, LaLuO₃ and a bismuth borate.", "electronic_dielectric_constant": 4.31, "static_dielectric_constant": 19.8, "mean_born_charges_e": {"O": -2.43, "Ta": 5.82, "Ti": 4.9, "Y": 4.12}}, "run_times": ["r²SCAN+rVV10 relaxation, perturbation theory with a field and Allen–Feldman sums in our DFT code (101 atoms): 776 s on 16 vCPUs (AMD EPYC)."]}